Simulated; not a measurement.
{"formula": "LaMgCd2", "space_group": "Fm-3m", "property": "relaxed structure and formation energy", "method": {"name": "r²SCAN", "program": "dft", "known_error": "On alloys and other crystals with few anions or none in our tests, it missed measured formation enthalpies by 0.05 eV per atom and volumes by 1.5% on average. Its competing phases and elements may have used any of our builds. Put on one zero, their energies agreed within 0.13 meV per atom in nine of ten, but about one magnetic run in fifty ended in another state."}, "notes": ["A learned potential took the relaxation's first steps, and DFT finished it. No distortion of lower symmetry was looked for, except any that an order of spins or orbitals brings, so the crystal may be unstable against one.", "The hull is built from a list of measured and predicted phases of these elements, in the same method. Most of those were relaxed by a learned potential and then loosely by DFT, which in a few left the potential's cell as it was.", "The states at the Fermi level are averaged over about 0.1 eV.", "The formation energy is relative to double hcp La, hcp Mg and hcp Cd.", "Our list of phases has no other structure of this formula, so none was compared.", "The relaxed crystal is itself among the listed phases, one from the Materials Project."], "structure": {"cell": {"a": 7.422}, "sites": [["La", "4a", 0, 0, 0], ["Mg", "4b", 0.5, 0.5, 0.5], ["Cd", "8c", 0.25, 0.25, 0.25]], "relaxed_in": "r²SCAN", "before_relaxation": {"source": "a calculated one from the Materials Project", "space_group": "Fm-3m", "cell": {"a": 7.421}, "sites": [["La", "4a", 0, 0, 0], ["Mg", "4b", 0.5, 0.5, 0.5], ["Cd", "8c", 0.25, 0.25, 0.25]]}}, "values": {"formation_energy_eV_per_atom": -0.375, "energy_above_hull_meV_per_atom": 0, "cohesive_energy_eV_per_atom": 2.32, "band_gap_eV": 0.0, "states_at_fermi_level_per_eV_per_atom": 0.4, "unenhanced_sommerfeld_coefficient_mJ_per_K2_per_mol_of_atoms": 0.94, "density_g_per_cm3": 6.3, "volume_Å3_per_atom": 25.55, "magnetic_order": "none", "dimensions_of_bonding": 3, "is_polar": false, "nearest_neighbours_Å": {"La–Cd": 3.21, "Mg–Cd": 3.21}, "neighbours": {"La": "8 Cd at 3.21 Å and 6 Mg at 3.71 Å", "Mg": "8 Cd at 3.21 Å and 6 La at 3.71 Å", "Cd": "4 Mg at 3.21 Å, 4 La at 3.21 Å and 6 Cd at 3.71 Å"}, "lowest_mixture_of_other_formulas": [{"formula": "La2Mg3Cd3", "space_group": "R3m", "share_of_atoms": 0.545, "formation_energy_eV_per_atom": -0.322, "structure_is_from": "Alexandria"}, {"formula": "La3Mg2Cd9", "space_group": "Immm", "share_of_atoms": 0.318, "formation_energy_eV_per_atom": -0.35, "structure_is_from": "Alexandria"}, {"formula": "LaCd2", "space_group": "P6/mmm", "share_of_atoms": 0.136, "formation_energy_eV_per_atom": -0.417, "structure_is_from": "the Materials Project"}], "energy_above_that_mixture_meV_per_atom": -31}, "notes_on_the_results": {"notes": ["No lower state came from starting with parallel or opposed spins."]}, "run_times": {"relaxation_and_ground_state": ["The learned potential PET-MAD, first guess at the structure, which DFT may not use (4 atoms): 17 s on 4 vCPUs (AMD EPYC).", "r²SCAN single point, 9 runs: from 4 s (4 atoms, 7×7×7 k-mesh, light settings) to 13 s (8 atoms, 256 k-points, spin-polarised, light settings) on 4 vCPUs (Intel Xeon), summing to 64 s.", "r²SCAN relaxation, 2 runs (4 atoms): 6 s (7×7×7 k-mesh, 5 steps) and 14 s (13×13×13 k-mesh, 4 steps) on 4 vCPUs (Intel Xeon).", "r²SCAN single point with band energies (4 atoms, 432 k-points, bands at 83 k-points): 7 s on 4 vCPUs (Intel Xeon).", "Together these used 7.2 vCPU-minutes."]}}